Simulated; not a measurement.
{"formula": "AgGaSe2", "space_group": "I-42d", "property": "point defect", "of": {"defect": "Sr on Ag's site"}, "method": {"name": "HSE06 supercell at one k-point, with the atoms held where r²SCAN left them after a search in PBEsol, and corrected for its size", "program": "VASP 6.6.1, with our DFT code for the band gap and the permittivities, and pydefect 0.10.1 for the correction", "known_error": "Twenty donors' levels were 0.13 eV from measured ones on average, but the eight deeper than 0.1 eV were 0.3 off and the worst 1.2."}, "notes": ["Charges from +1 to −1 were calculated, in a supercell of 48 atoms whose images lie 11.0 Å apart. There, at one mean-value k-point, away from Γ, VASP relaxed eight defect structures with PBEsol, and then, with r²SCAN, the best at each charge that the defect held. A relaxation stops, often at its first step in the second functional, once it is predicted to gain under 4 meV more in the first or 8 meV in the second, and that gain is counted. One that runs out of steps may have up to 50 meV left. The size correction (after Kumagai and Oba) uses a static permittivity of 10.6.", "A DX centre isn't ruled out, since the search has missed that deep state of charge −1 in other such donors. Only the nearest neighbours are listed, so longer bonds may be left out.", "A shallow level's depth isn't the hybrid's own, since the model takes its mass and permittivity from the study in r²SCAN.", "The remaining notes are on the crystal's structure and ground state.", "r²SCAN puts Cu's and Ag's filled d levels too high, so such a compound's gap is typically 0.6 to 1.1 eV too narrow, and can close."], "caution": "Some of these results are doubtful; see the notes after them.", "structure": {"cell": {"a": 6.016, "c": 10.995}, "sites": [["Ag", "4a", 0, 0, 0], ["Ga", "4b", 0, 0, 0.5], ["Se", "8d", 0.2823, 0.25, 0.125]], "relaxed_in": "r²SCAN", "starting_structure": "a measured one from the Crystallography Open Database"}, "values": {"host_band_gap_eV": 1.4, "stable_charges": [1, 0], "further_charges_may_be_stable": true, "transition_levels": [{"charges": "+1/0", "above_valence_band_eV": 1.39, "below_conduction_band_eV": 0.01, "kind": "shallow donor"}]}, "ground_state": {"method": "r²SCAN", "program": "our DFT code", "energy_above_hull_meV_per_atom": 0, "magnetic_order": "none"}, "notes_on_the_results": {"notes": ["VASP then ran HSE06 on two of the defect's structures and on the perfect cell, with the atoms held. Those are the states that were stable in r²SCAN or might become so, and the hybrid hasn't tested any other charge. The valence-band top is the perfect cell's highest level, moved by r²SCAN's step from its k-point to the true top, and the gap of 1.4 eV is HSE06's by our DFT code.", "As the Fermi level rises through the gap, the defect's charge goes from +1 to 0. (+1/0) is shallow: no deeper state of its electron was found, and a hydrogen-like model with a calculated band mass of 0.12 free-electron masses binds it by roughly 0.014 eV. No negative state was found to be stable in the gap.", "Counting from the valence-band top, the study from r²SCAN's energies, in the same gap, has (+1/0) shallow, about 0.014 eV from the conduction-band bottom by a hydrogen-like model.", "At a charge of +1, it has 4 Se at 2.94 Å, where Ag had 4 Se at 2.65 Å.", "In HSE06 some of the charge is in a band at a charge of 0, so that state is left out.", "These further numbers aren't settled. A state at a charge of 0 isn't counted, since some of the charge is in a band. If it is counted, then by HSE06's own states, at +1 and 0, (+1/0) lies 0.81 eV inside the conduction band. The energy of so spread an electron depends on the cell. At its one k-point, the perfect crystal's lowest empty level lies 1.06 eV above the conduction-band bottom, and the electron gains up to 0.11 eV by exchange with itself."]}, "run_times": {"this_property": ["Our DFT code, r²SCAN single point (8 atoms, 75 k-points): 5 s on 4 vCPUs (Intel Xeon 6975P-C).", "Our DFT code, HSE06 single point with band energies (8 atoms, 75 k-points, bands at 2 k-points): 47 s on 16 vCPUs (AMD EPYC).", "Our DFT code, r²SCAN single point with band energies (8 atoms, 5×5×5 k-mesh, bands at 4 k-points): 12 s on 4 vCPUs (AMD EPYC).", "Our DFT code, r²SCAN DFPT Γ-point phonons, permittivity and Born charges with their ground state (8 atoms, 5×5×5 k-mesh, 5×5×5 k-mesh for the density and further k-points of its own for the field's response): 45 s on 16 vCPUs (AMD EPYC).", "pydefect, finite-size charge corrections, 8 runs: 1 to 3 s each on 4 vCPUs, summing to 16 s.", "Its runs, timed or not, include those on the perfect crystal, and the semilocal search for the defect's structures."]}}